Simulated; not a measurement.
{"formula": "Y5Sn3", "space_group": "P6_3/mcm", "property": "relaxed structure and ground state", "method": {"name": "PBE+D3", "program": "dft", "in_general": "The crystal is relaxed with density functional theory in a plane-wave PAW code, using PBE+D3, with spin. That is PBE, a GGA functional, with the D3(BJ) correction for dispersion forces. DFT starts from a learned potential's guess (PET-MAD or PET-OMat) where that lies near the starting structure, and from the starting structure too where the guess goes far. A few collinear magnetic orders are tried wherever a moment survives, and the relaxation keeps the starting symmetry unless such an order lowers it. All this is at 0 K, for perfectly ordered crystals, without zero-point energy, spin–orbit coupling or a Hubbard U."}, "values": {"volume_Å3_per_atom": 27.69, "density_g_per_cm3": 6.0, "formation_energy_eV_per_atom": -0.82, "band_gap_eV": 0.0, "magnetic_order": "none"}, "structure": {"cell": {"a": 8.885, "c": 6.481}, "sites": [["Y", "4d", "1/3", "2/3", 0], ["Y", "6g", 0.2383, 0, 0.25], ["Sn", "6g", 0.6046, 0, 0.25]], "relaxed_in": "PBE+D3", "starting_structure": "a measured one from the Crystallography Open Database", "before_relaxation": {"space_group": "P6_3/mcm", "cell": {"a": 8.902, "c": 6.536}, "sites": [["Y", "4d", "1/3", "2/3", 0], ["Y", "6g", 0.25, 0, 0.25], ["Sn", "6g", 0.61, 0, 0.25]]}}, "measured": ["Measured at an unlisted temperature: a = 8.902 Å and c = 6.536 Å (Acta Chemica Scandinavica 18, 2394, 1964; COD 1527516). The relaxed volume is 1.2% smaller. In the measured cell, the relaxed fractional coordinates put every atom within 0.11 Å of its measured place."], "notes_on_the_results": {"notes": ["Relaxed Y₅Sn₃: space group P6_3/mcm, 16 atoms in the primitive cell, 27.69 Å³ per atom, 6.00 g/cm³", "Neighbours: Y1 has 6 Sn at 3.17 Å and 8 Y (2 at 3.24 and 6 at 3.82 Å). Y2 has 5 Sn (2 at 3.06, 1 at 3.25 and 2 at 3.53 Å) and 10 Y (2 at 3.67, 4 at 3.82 and 4 at 3.87 Å). Sn has 9 Y at 3.06 to 3.53 Å. The shortest Sn–Sn distance is 3.74 Å.", "Formation energy: −0.820 eV per atom, from hcp Y (space group P6_3/mmc) and white Sn (space group I4_1/amd; PBE+D3 puts this form 49 meV per atom lower than grey Sn).", "Magnetism: no moments. No lower state came from starting with parallel or opposed spins.", "Band gap (PBE+D3): none, so it is a metal. The density of states at the Fermi level, averaged over about 0.1 eV, is 0.57 per eV per atom."]}, "run_times": {"this_calculation": ["PBE+D3 single point, 11 runs (16 atoms): from 8 s (96 k-points, light settings) to 47 s (96 k-points, spin-polarised, light settings) on 4 vCPUs (AMD EPYC), summing to 3.9 min.", "PBE+D3 single point (16 atoms, 96 k-points, spin-polarised, light settings): 12 s on 16 vCPUs (AMD EPYC).", "PBE+D3 relaxation (16 atoms, 150 k-points, 5 steps): 6 s on 16 vCPUs (AMD EPYC).", "PBE+D3 single point with band energies (16 atoms, 150 k-points, bands at 68 k-points): 11 s on 16 vCPUs (AMD EPYC).", "s-dftd3, D3 dispersion energies at several volumes (16 atoms): 1 s on 4 vCPUs (AMD EPYC).", "Together these used 23 vCPU-minutes."]}}